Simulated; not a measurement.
{"formula": "Ti6MnSb2", "space_group": "P-62m", "property": "magnetocrystalline anisotropy and orbital moments", "method": {"name": "r²SCAN with spin–orbit coupling, in the projected form, by second variation, summed by tetrahedra", "program": "dft", "known_error": "On 20 ferromagnetic metals in our tests, given their measured structures and orders, it had the measured easy direction for 16 and the anisotropy constant within a factor of two for 10, but another order can reverse its sign. r²SCAN has no unique form for spins that can tilt. On 60 random magnets with small cells, in the DFT code but with smearing, older PAW data and coarser k-meshes, the spin–orbit part in its multicollinear form, which we trust less, differed from the projected form's by a median of 21%, and had the other sign for 6. In the projected form, second variation came within 10% of self-consistent runs for 56 of the 58 of those that had both."}, "notes": ["The anisotropy is for 0 K, and includes the dipolar energy. We haven't tested the orbital moments against measurements.", "An element's sites are numbered as they come in the structure.", "The remaining notes are on the crystal's structure and ground state.", "r²SCAN can give a metal moments that are too large, or that the real one lacks, and can choose the wrong order."], "caution": "The crystal's structure or ground state is in some doubt; see the notes after the results.", "values": {"anisotropy_constant_MJ_per_m3": 0.066, "anisotropy_energy_meV_per_magnetic_atom": 0.066, "easy_axis": "c", "hard_axis": "[120]", "direction_is_clear_of_the_k_point_error": true, "orbital_moments_μB": {"spins along c": {"Mn": 0.004}, "spins along a": {"Mn": 0.003}}}, "structure": {"cell": {"a": 7.27, "c": 3.48}, "sites": [["Ti", "3f", 0.3899, 0, 0], ["Ti", "3g", 0.7606, 0, 0.5], ["Mn", "1a", 0, 0, 0], ["Sb", "2d", "1/3", "2/3", 0.5]], "relaxed_in": "r²SCAN", "starting_structure": "a calculated one from the Open Quantum Materials Database"}, "ground_state": {"method": "r²SCAN", "program": "dft", "energy_above_hull_meV_per_atom": 34, "magnetic_order": "antiferromagnetic"}, "notes_on_the_results": {"notes": ["In the calculated order, spins are parallel out to 6.96 Å, and opposed in 2/3 of the Mn–Mn pairs at 7.27 Å and in 2/3 at 8.06 Å. The real crystal's pattern can be another.", "Spin–orbit coupling is added to the collinear state by second variation. In r²SCAN the spin moments within atomic spheres are Ti1 ±0.07 and ±0.04; Ti2 ±0.09 and ±0.04; Mn ±2.31 μB.", "The easiest direction is c. Spins along a cost 0.066 meV per magnetic atom more, and along [120], the hardest, 0.095. The barrier between the first two is K = 0.066 MJ/m³, to within about 0.002 from the k-points and how they are summed. The order has less symmetry than the crystal, and this is for the domain whose spins are reversed by the shortest step along [110] and kept by that along a.", "In meV per magnetic atom, the energy along a less that along c is made of +0.048 from spin–orbit coupling in second variation with smearing, +0.005 from removing the smearing and +0.013 from the dipolar fields between the atoms (without a sample's shape). Half the change in each element's spin–orbit energy is Ti +0.037, Mn +0.017, Sb −0.006. That splits what two elements cause together equally between them, and would add up to the first part if second order were exact.", "Orbital moments are means over a site's atoms, projected on orthogonalised (Löwdin) atomic orbitals, in second variation, and positive where parallel to the atom's spin.", "The dipolar part is summed over the spin density of the run without spin–orbit coupling. It leaves out each atom's field on itself, taking an atom to be all the points that lie nearest to it. With touching spheres as the atoms, it would be +0.010 meV per magnetic atom, in place of +0.013.", "In its projected form, r²SCAN sees the spin density only along the direction that is being tested, so a tilt of the spins away from that direction has no exchange field.", "The finest k-mesh has 1,320 points. The directions' energies are summed on it by tetrahedra, which have no smearing but converge more slowly with the k-mesh. The density, the spin and orbital moments and the elements' shares have a Gaussian smearing of 0.1 eV. The PAW data and the cutoff, of 528 eV, are the defaults of the DFT code.", "The remaining notes are on the crystal's structure and ground state.", "In its magnetic order, a distortion shifts atoms by up to 0.01 Å, which is averaged out in the structure that is given."]}, "run_times": {"this_property": ["r²SCAN single point (18 atoms, 165 k-points, spin-polarised): 47 s on 8 vCPUs (Intel Xeon).", "NumPy and SciPy, dipolar sum over the spin density: 8 s on 8 vCPUs (Intel Xeon).", "r²SCAN single point with force-theorem magnetic anisotropy, continued from the converged state (18 atoms, 165 k-points, 1,320-point k-mesh for the non-self-consistent bands, spin-polarised): 15 min on 8 vCPUs (Intel Xeon).", "Together these used 2.1 vCPU-hours."]}}